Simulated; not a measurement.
{"formula": "Hf3Ni7P4", "space_group": "C2/m", "property": "Bader charges", "method": {"name": "r²SCAN, with Bader's analysis of the density", "program": "our DFT code", "known_error": "In our tests on over 100 crystals, our DFT code's and VASP's mean charges of an element differed by 0.01 e in the median, and by about 0.3 e at most, in perchlorates, where our DFT code's match a calculation with all the electrons."}, "notes": ["Sites are numbered by element in the order of the structure's list, and are given only where an element's atoms differ by 0.05 e or more.", "A Bader charge is not an oxidation state: in a salt it's usually smaller, and in an alloy it also counts how the atoms share the space.", "Our own script averages the atoms' charges, and gives any maximum of the density on a bond between two like atoms of a non-metal or metalloid to those atoms.", "Electrons between the atoms, as in an electride, count as an atom's unless the density has a maximum there.", "The values leave out spin–orbit coupling."], "values": {"mean_charges_e": {"Hf": 1.78, "Ni": -0.18, "P": -1.02}, "charges_of_unlike_sites_e": {"Ni1": -0.35, "Ni2": -0.19, "Ni3": -0.11, "Ni4": -0.17, "P1": -0.9, "P2": -1.13}, "mean_basin_volumes_Å3": {"Hf": 12.3, "Ni": 11.2, "P": 15.1}}, "structure": {"cell": {"a": 13.902, "b": 3.643, "c": 8.533, "beta": 125.47}, "sites": [["Hf", "2a", 0, 0, 0], ["Hf", "4i", 0.3208, 0, 0.3242], ["Ni", "2c", 0, 0, 0.5], ["Ni", "4i", 0.1669, 0, 0.4267], ["Ni", "4i", 0.3113, 0, 0.9788], ["Ni", "4i", 0.4894, 0, 0.7087], ["P", "4i", 0.1091, 0, 0.8246], ["P", "4i", 0.3403, 0, 0.7415]], "relaxed_in": "r²SCAN", "starting_structure": "a calculated one from the Alexandria database"}, "ground_state": {"method": "r²SCAN", "program": "our DFT code", "energy_above_hull_meV_per_atom": 0, "magnetic_order": "none"}, "run_times": {"this_property": ["Our DFT code, r²SCAN single point with Bader charges (14 atoms, 576 k-points): 50 s on 16 vCPUs (AMD EPYC)."]}}